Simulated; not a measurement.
{"formula": "Na2CaNpBr8", "space_group": "P2/m", "property": "effective masses", "method": {"name": "r²SCAN+rVV10 without spin–orbit coupling or phonons, as the bare bands' conductivity masses, averaged over each edge's carriers at 300 K", "program": "The DFT code and BoltzTraP2 26.3.1"}, "notes": ["A carrier's mass is the harmonic mean over directions.", "The distance to the next band is the least at one k-point, among the states within 0.1 eV of the edge.", "A density-of-states mass is that of one band with both spins which would hold as many carriers.", "The moments are held in their order, which a real crystal may have lost at 300 K. Another order, even of nearly the same energy, can halve or double a heavy mass.", "Values are capped at 50 mₑ. A heavier mass is only rough, and the interpolation's noise can make it far too light.", "In reality an actinide's 5f bands are much changed by spin–orbit coupling and by correlation, which are left out, so the figures for any edge that is made of them are only a rough guide.", "Coordinates of k are in the reciprocal axes of the conventional cell.", "The remaining notes are on the crystal's structure and ground state.", "A partly filled 5f shell has several states in r²SCAN, and a calculation can end in one that is up to 0.1 eV per atom above the lowest, with another gap and another ranking of the magnetic orders.", "The ground state's moments on neptunium are the spins alone, without the orbital moments that spin–orbit coupling brings. The real moments on neptunium, and their order, may be quite different, or they may vanish.", "r²SCAN puts the filled 5f levels of neptunium too high and the empty ones too low, so the real gap may be much wider than r²SCAN's, as it was by 1.5 to 2 eV in our tests of three dioxides.", "r²SCAN+rVV10 can choose the wrong magnetic order, or give one to a crystal that really has none."], "caution": "Some of these results are doubtful; see the notes after them.", "structure": {"cell": {"a": 6.474, "b": 8.546, "c": 6.967, "beta": 92.57}, "sites": [["Na", "2i", 0, 0.2382, 0], ["Ca", "1g", 0.5, 0, 0.5], ["Np", "1h", 0.5, 0.5, 0.5], ["Br", "2m", 0.2459, 0, 0.1693], ["Br", "2n", 0.2549, 0.5, 0.1668], ["Br", "4o", 0.2603, 0.2649, 0.6532]], "relaxed_in": "r²SCAN+rVV10", "starting_structure": "a calculated one from the Alexandria database"}, "values": {"electron_mass_mₑ": 15, "electron_masses_by_direction_mₑ": {"along b": 6.8, "at 16° from [101]": 26, "at 12° from [10−1]": "over 50"}, "electron_density_of_states_mass_mₑ": 6.9, "effective_density_of_conduction_states_at_300_K_per_cm3": 4.5e+20, "conduction_bottom_at": "zone-boundary point k = (0, 0.5, 0)", "distance_to_the_next_conduction_band_of_its_spin_eV": 0.0, "distance_to_the_conduction_bottom_of_the_other_spin_eV": 0.84, "hole_mass_mₑ": 6.0, "hole_masses_by_direction_mₑ": {"at 13° from [10−1]": 3.2, "at 17° from [101]": 9.3, "along b": 12}, "hole_density_of_states_mass_mₑ": 3.3, "effective_density_of_valence_states_at_300_K_per_cm3": 1.5e+20, "valence_top_at": "Γ", "distance_to_the_next_valence_band_of_its_spin_eV": 0.07, "distance_to_the_valence_top_of_the_other_spin_eV": 0.06}, "ground_state": {"method": "r²SCAN+rVV10", "program": "dft", "energy_above_hull_meV_per_atom": 44, "magnetic_order": "ferromagnetic", "kind_of_order_is_decided_in_this_method": false}, "notes_on_the_results": {"notes": ["Electrons, whose edge lies at the zone-boundary point k = (0, 0.5, 0): 6.85 mₑ along b, 26.2 at 16° from [101] and 61 at 12° from [10−1], with a harmonic mean of 15.0. Their density-of-states mass, that of one band with both spins which would hold as many carriers as all their valleys do, is 6.86 mₑ. At the edge's own wavevector, the next band of its spin lies 0.09 eV higher. Among the states within 0.1 eV of the edge, that vertical distance falls to zero. The other spin's edge lies about 0.84 eV higher.", "HSE06 puts the conduction bottom at zone-boundary point k = (0.5, 0, 0), so the electrons' masses may differ from these.", "HSE06 puts the valence top at zone-boundary point k = (0.5, 0, 0), so the holes' masses may differ from these.", "The gap of these bands, 1.16 eV, is well under HSE06's, 2.35, so their edges may be other states than the real ones, or have other shapes.", "The remaining notes are on the crystal's structure and ground state.", "The magnetic order is undecided, since the lowest states are too close to rank with confidence.", "The gap depends on the order: in r²SCAN+rVV10 and on the same k-points, another state, with opposed spins and no net moment, has a gap that is 0.06 eV wider."], "on_the_method": {"known_error": "We have no test on magnets or on bands as narrow as its electrons' and holes', whose masses depend strongly on the functional, and whose real carriers often hop as small polarons."}}, "run_times": {"this_property": ["r²SCAN+rVV10 single point with band energies, 5 runs (12 atoms, 96 k-points, spin-polarised): from 47 s (bands at 280 k-points) to 2.8 min (bands at 320 k-points) on 16 vCPUs, summing to 6.5 min.", "BoltzTraP2, band interpolation and Boltzmann transport (12 atoms, 12 bands, 341 irreducible k-points): 5 s on 4 vCPUs (AMD EPYC).", "Together these used 1.7 vCPU-hours."]}}